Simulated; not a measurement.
{"material": "amorphous SiO₂/largely crystalline HfO₂ with an oxide layer of 75% Ta and 25% Ga", "family": "dipole layers between amorphous silica and largely crystalline hafnia", "design": {"dopant": "Ga", "codopant": "Ta", "share": 75}, "added_cations_1e14_per_cm2": {"Ga": 1.81, "Ta": 5.44}, "method": "Learned potentials made this structure. NEP89 quenched the two films, and PET-MAD relaxed them, and then, with every mass set to 25 u, melted the middle of the stack at 5000 K, held it at 3200 K for 4.5 ps, cooled it to 1400 K in 9 ps and then to 100 K, and relaxed it. r²SCAN at 500 eV (PAW, Γ point, dipole correction) then relaxed it for up to 12 steps, towards 0.12 eV/Å. Atoms tagged 0 stayed where the potentials put them, and those tagged 2 moved as one body. The undoped stacks' and crystalline oxides' values were calculated beforehand in the DFT code, with the same PAW files. A threshold shift is the vacuum step of a blank, which is the same stack with a layer of HfO₂, less this stack's.", "check_against_measurements": "This method missed its check: for six elements, differences between mean shifts were 0.32 V off, where 0.25 was allowed and predicting no change gives 0.44. That supports a large change's direction, and not its size. The other quantities are unchecked. No measured shift was compared for Ga.", "limits": "There is no silicon channel, gate metal or fixed charge, and the layer was put at the interface by hand. The potentials have no explicit long-range electrostatics. PET-MAD's energies favour large dipoles more than r²SCAN's do, so it probably exaggerates differences between layers. The slab's free faces can set its gap. The melt's height is fixed by an assumed volume for each oxide, which the added thickness mostly repeats.", "note": "This is one small glass. Its step scatters from glass to glass by 0.6 to 1.2 V, depending on the layer, so only the mean of many is a prediction. A state's shares are as the DFT code divides it among the atoms, and another division would give other shares.", "zero_of_the_shifts": "The blank only adds HfO₂ to HfO₂, which should shift nothing, yet its vacuum step lies 0.26 ± 0.05 V from that of the stack with no layer, for an unknown cause. So the zero of these shifts is unsure by about that much, and those from the blank were mostly more negative than the measured ones. This layer's mean shift is negative from the blank and positive from the stack with no layer, so the calculation doesn't show which way it moves a threshold.", "threshold_shift_of_all_cells_V": {"mean": -0.124, "standard_error": 0.075, "cells": 127, "mean_from_the_stack_with_no_layer": 0.145}, "r2SCAN": {"vacuum_step_hafnia_less_silica_eV": -1.56, "slab_gap_eV": 3.766, "highest_filled_state_shares": {"O": 0.95, "Si": 0.02, "Hf": 0.01, "Ta": 0.01, "Ga": 0.0}, "lowest_empty_state_shares": {"O": 0.33, "Si": 0.0, "Hf": 0.04, "Ta": 0.62, "Ga": 0.01}, "threshold_shift_V": 0.04, "largest_force_left_eV_per_angstrom": 0.071, "dopants": {"Ga": {"effective_coordination_number": 4.48, "oxygen_bond_angstrom": 1.885, "share_of_its_oxygens_on_Si": 0.1, "share_of_its_oxygens_on_Hf": 0.4}, "Ta": {"effective_coordination_number": 5.22, "oxygen_bond_angstrom": 1.949, "share_of_its_oxygens_on_Si": 0.15, "share_of_its_oxygens_on_Hf": 0.54}}, "Si_O_Si_bridges": 44, "oxygens_on_one_Si": 8, "O_O_bonds": 0}, "structure_from_the_learned_potentials": {"cell_angstrom": [10.5, 10.5, 30.0], "elements": "O Si O Si O O O Si O O Si Si O O Si Si O Si O Si O O O O O O Si O O Si Si O Si O O O O O O O O O Si O Si Si Si Si O O O O O O O O Si Si O O O O Si Si O O Si O O O O Si O O Hf O Hf O O O O O O O Hf Hf O Hf O O O O O O O O O O O Hf O Hf O O O Hf Hf O Hf O Hf O O O O Hf O O O O O Hf Hf Hf O Hf O Hf O O O O O Hf Hf O Hf Hf Hf O Hf O Hf O O O Ta Ta Ta O Ga O O Ta Ga Ta O O O O O O O Ta O O O O O O", "tags": "10011010111001110001011000111001110010000001100101111000100010110011111012112111111111122212211122222221211122212221212122211111222121122221112211111111111111111111111111", "positions_angstrom": [[5.541, 1.42, 12.296], [8.084, 5.656, 6.826], [2.458, 1.23, 8.022], [1.886, 0.823, 12.254], [4.048, 6.306, 10.227], [4.621, 7.228, 5.731], [2.38, 3.218, 10.039], [8.967, 0.831, 7.41], [6.25, 6.486, 12.701], [7.479, 10.321, 10.807], [2.993, 3.55, 11.488], [7.81, 8.662, 7.027], [7.625, 8.585, 8.66], [8.23, 6.753, 10.737], [3.024, 6.465, 11.498], [6.687, 9.311, 9.777], [8.011, 5.58, 8.454], [2.859, 3.557, 5.993], [8.404, 7.239, 6.499], [7.109, 7.372, 11.696], [5.014, 1.647, 7.468], [7.909, 8.48, 12.647], [9.244, 2.853, 12.885], [6.356, 9.006, 6.395], [0.539, 3.223, 8.19], [4.599, 8.04, 8.194], [5.836, 2.696, 11.374], [9.316, 4.45, 10.59], [1.212, 4.387, 17.279], [5.016, 5.669, 6.145], [3.93, 6.607, 8.62], [8.61, 0.393, 13.284], [1.224, 7.398, 9.425], [2.541, 5.013, 12.038], [9.648, 1.973, 6.461], [4.716, 5.544, 7.723], [1.135, 0.757, 10.786], [10.43, 6.488, 9.178], [6.643, 5.344, 6.061], [5.637, 10.237, 8.984], [2.336, 6.854, 8.378], [2.965, 3.714, 7.604], [6.07, 1.26, 8.616], [7.088, 3.639, 11.754], [3.527, 8.993, 13.214], [10.417, 3.417, 6.672], [4.815, 8.59, 6.665], [8.492, 9.887, 12.022], [9.85, 0.458, 8.704], [9.831, 9.6, 11.171], [6.992, 2.077, 14.388], [3.025, 10.117, 12.17], [1.713, 7.219, 10.952], [3.967, 4.629, 5.398], [7.546, 1.38, 7.968], [0.984, 8.976, 9.27], [8.546, 1.89, 14.018], [3.644, 0.997, 6.88], [3.87, 9.921, 6.45], [9.304, 4.615, 6.441], [4.58, 3.692, 11.45], [1.226, 3.705, 5.689], [9.032, 5.81, 9.706], [8.608, 4.065, 12.013], [8.76, 9.914, 6.622], [3.258, 1.998, 5.633], [0.183, 10.232, 9.925], [6.068, 8.18, 10.737], [6.001, 2.275, 9.83], [8.759, 5.384, 12.969], [1.133, 0.643, 13.682], [2.073, 2.758, 8.556], [5.105, 1.917, 20.811], [3.231, 9.078, 22.78], [10.11, 4.038, 20.506], [7.64, 0.474, 19.899], [1.478, 7.964, 23.066], [1.484, 8.068, 20.923], [8.711, 4.746, 17.191], [5.778, 10.0, 18.594], [4.814, 5.85, 15.447], [5.509, 8.085, 20.836], [3.839, 10.21, 20.275], [3.25, 2.718, 18.891], [2.992, 1.562, 20.41], [2.295, 4.408, 18.865], [5.914, 0.274, 16.157], [10.229, 0.05, 24.169], [8.478, 4.148, 24.595], [4.976, 4.148, 24.602], [0.89, 5.493, 19.951], [8.48, 1.342, 24.544], [1.481, 9.402, 24.592], [1.43, 2.925, 20.927], [8.754, 5.454, 20.42], [1.371, 0.446, 19.746], [10.228, 9.078, 22.779], [8.477, 9.4, 24.594], [4.978, 6.591, 24.545], [3.23, 5.298, 24.171], [10.226, 1.301, 22.584], [3.231, 0.047, 24.171], [1.476, 6.592, 24.538], [9.412, 0.488, 17.814], [1.474, 1.344, 24.541], [5.859, 10.058, 20.574], [9.759, 0.859, 19.792], [2.929, 10.42, 17.09], [6.729, 0.048, 24.171], [3.231, 3.828, 22.78], [8.477, 2.712, 23.069], [3.744, 8.2, 18.272], [6.725, 3.829, 22.781], [3.23, 1.301, 22.589], [4.979, 9.399, 24.598], [2.298, 9.074, 19.403], [6.723, 6.552, 22.589], [0.416, 7.19, 13.798], [6.726, 9.08, 22.779], [10.102, 2.868, 18.775], [10.228, 6.55, 22.584], [8.477, 7.963, 23.068], [6.727, 5.297, 24.173], [10.17, 7.275, 20.308], [6.094, 4.668, 20.263], [5.453, 0.824, 14.198], [9.824, 7.297, 16.148], [5.816, 7.2, 14.494], [1.481, 4.15, 24.594], [3.23, 6.551, 22.587], [4.982, 1.342, 24.547], [10.322, 4.614, 15.157], [8.48, 6.589, 24.539], [6.704, 2.846, 20.016], [7.286, 0.464, 17.646], [10.23, 3.826, 22.779], [4.978, 7.961, 23.07], [1.48, 2.712, 23.067], [10.23, 5.298, 24.168], [1.121, 1.992, 16.338], [6.84, 6.492, 20.405], [3.792, 5.483, 18.314], [4.978, 2.711, 23.071], [6.727, 1.303, 22.587], [9.844, 9.364, 19.606], [0.519, 9.614, 16.041], [9.88, 9.003, 17.583], [9.573, 6.142, 14.495], [3.915, 6.75, 16.937], [7.616, 6.603, 15.238], [4.614, 9.694, 17.155], [2.602, 9.103, 14.549], [0.996, 8.122, 18.258], [10.232, 3.349, 16.72], [1.21, 8.032, 15.244], [1.976, 0.572, 15.509], [9.246, 2.176, 15.472], [5.092, 9.248, 13.698], [6.603, 6.572, 18.316], [8.344, 7.852, 21.021], [2.291, 6.87, 16.147], [8.601, 2.644, 20.908], [9.242, 7.18, 18.525], [8.088, 6.496, 17.209], [3.615, 1.234, 14.798], [2.524, 2.309, 12.391], [3.579, 7.429, 12.715], [6.91, 2.361, 18.151], [5.112, 8.186, 16.186], [8.019, 8.919, 17.142]]}, "structure_after_r2SCAN": {"cell_angstrom": [10.5, 10.5, 30.0], "elements": "O Si O Si O O O Si O O Si Si O O Si Si O Si O Si O O O O O O Si O O Si Si O Si O O O O O O O O O Si O Si Si Si Si O O O O O O O O Si Si O O O O Si Si O O Si O O O O Si O O Hf O Hf O O O O O O O Hf Hf O Hf O O O O O O O O O O O Hf O Hf O O O Hf Hf O Hf O Hf O O O O Hf O O O O O Hf Hf Hf O Hf O Hf O O O O O Hf Hf O Hf Hf Hf O Hf O Hf O O O Ta Ta Ta O Ga O O Ta Ga Ta O O O O O O O Ta O O O O O O", "tags": "10011010111001110001011000111001110010000001100101111000100010110011111012112111111111122212211122222221211122212221212122211111222121122221112211111111111111111111111111", "positions_angstrom": [[5.6, 1.356, 12.268], [8.084, 5.656, 6.826], [2.458, 1.23, 8.022], [1.973, 0.699, 12.232], [4.046, 6.22, 10.198], [4.621, 7.228, 5.731], [2.407, 3.159, 10.047], [8.967, 0.831, 7.41], [6.293, 6.3, 12.548], [7.439, 10.252, 10.825], [3.01, 3.471, 11.506], [7.81, 8.662, 7.027], [7.625, 8.585, 8.66], [8.301, 6.695, 10.717], [3.025, 6.382, 11.464], [6.661, 9.279, 9.761], [8.011, 5.58, 8.454], [2.859, 3.557, 5.993], [8.404, 7.239, 6.499], [7.109, 7.266, 11.593], [5.014, 1.647, 7.468], [7.879, 8.351, 12.603], [9.289, 2.652, 12.746], [6.356, 9.006, 6.395], [0.539, 3.223, 8.19], [4.599, 8.04, 8.194], [5.856, 2.658, 11.374], [9.346, 4.348, 10.495], [1.445, 4.124, 17.068], [5.016, 5.669, 6.145], [3.93, 6.607, 8.62], [8.536, 0.23, 13.306], [1.226, 7.396, 9.423], [2.529, 4.939, 12.019], [9.648, 1.973, 6.461], [4.716, 5.544, 7.723], [1.149, 0.682, 10.808], [10.43, 6.488, 9.178], [6.643, 5.344, 6.061], [5.637, 10.237, 8.984], [2.336, 6.854, 8.378], [2.965, 3.714, 7.604], [6.07, 1.26, 8.616], [7.134, 3.575, 11.72], [3.704, 8.883, 13.105], [10.417, 3.417, 6.672], [4.815, 8.59, 6.665], [8.458, 9.772, 12.004], [9.85, 0.458, 8.704], [9.802, 9.553, 11.151], [7.075, 2.068, 14.35], [3.134, 10.014, 12.096], [1.732, 7.181, 10.939], [3.967, 4.629, 5.398], [7.546, 1.38, 7.968], [0.984, 8.976, 9.27], [8.601, 1.767, 13.948], [3.644, 0.997, 6.88], [3.87, 9.921, 6.45], [9.304, 4.615, 6.441], [4.596, 3.64, 11.513], [1.226, 3.705, 5.689], [9.068, 5.747, 9.677], [8.676, 3.923, 11.927], [8.76, 9.914, 6.622], [3.258, 1.998, 5.633], [0.169, 10.212, 9.925], [6.062, 8.091, 10.665], [5.973, 2.277, 9.819], [8.908, 5.211, 12.895], [1.26, 0.441, 13.666], [2.073, 2.758, 8.556], [5.308, 1.617, 20.674], [3.457, 8.631, 22.604], [10.351, 3.667, 20.349], [7.881, 0.093, 19.759], [1.705, 7.517, 22.889], [1.73, 7.671, 20.764], [8.92, 4.487, 16.971], [6.042, 9.627, 18.442], [5.174, 5.601, 15.3], [5.74, 7.676, 20.658], [4.116, 9.857, 20.117], [3.442, 2.365, 18.708], [3.229, 1.203, 20.225], [2.526, 4.074, 18.646], [6.164, 0.0, 16.036], [10.456, -0.396, 23.992], [8.704, 3.701, 24.418], [5.203, 3.701, 24.426], [1.145, 5.108, 19.791], [8.707, 0.895, 24.367], [1.707, 8.955, 24.416], [1.623, 2.471, 20.77], [8.997, 5.07, 20.239], [1.625, 0.043, 19.593], [10.455, 8.631, 22.603], [8.704, 8.953, 24.418], [5.205, 6.144, 24.369], [3.457, 4.851, 23.994], [10.452, 0.854, 22.408], [3.457, -0.4, 23.995], [1.702, 6.145, 24.361], [9.67, 0.129, 17.704], [1.701, 0.897, 24.365], [6.122, 9.639, 20.42], [10.038, 0.474, 19.676], [3.152, 10.12, 17.029], [6.955, -0.398, 23.994], [3.458, 3.381, 22.603], [8.704, 2.266, 22.892], [4.013, 7.855, 18.118], [6.951, 3.382, 22.605], [3.457, 0.854, 22.412], [5.206, 8.952, 24.422], [2.584, 8.692, 19.272], [6.95, 6.105, 22.412], [0.689, 6.909, 13.663], [6.953, 8.633, 22.602], [10.322, 2.59, 18.593], [10.455, 6.103, 22.408], [8.704, 7.517, 22.892], [6.954, 4.85, 23.996], [10.424, 6.886, 20.135], [6.359, 4.279, 20.081], [5.63, 0.698, 14.142], [10.116, 6.984, 16.025], [6.096, 7.022, 14.364], [1.708, 3.703, 24.418], [3.456, 6.104, 22.411], [5.209, 0.895, 24.371], [10.584, 4.282, 14.948], [8.706, 6.142, 24.362], [6.952, 2.456, 19.884], [7.55, 0.115, 17.523], [10.456, 3.379, 22.603], [5.205, 7.514, 22.893], [1.707, 2.265, 22.891], [10.456, 4.851, 23.991], [1.268, 1.679, 16.278], [7.08, 6.096, 20.232], [4.036, 5.135, 18.127], [5.204, 2.264, 22.895], [6.954, 0.856, 22.411], [10.073, 8.994, 19.486], [0.765, 9.289, 15.952], [10.14, 8.649, 17.461], [9.856, 5.866, 14.388], [4.209, 6.428, 16.772], [7.894, 6.427, 15.083], [4.838, 9.416, 17.021], [2.808, 8.927, 14.47], [1.241, 7.758, 18.149], [10.434, 3.093, 16.568], [1.488, 7.741, 15.111], [2.179, 0.3, 15.447], [9.385, 1.93, 15.369], [5.262, 9.146, 13.56], [6.799, 6.265, 18.156], [8.578, 7.453, 20.848], [2.596, 6.572, 15.967], [8.861, 2.24, 20.746], [9.477, 6.824, 18.368], [8.282, 6.238, 17.045], [3.788, 1.033, 14.762], [2.562, 2.205, 12.387], [3.678, 7.324, 12.629], [7.161, 1.994, 18.026], [5.324, 7.946, 16.016], [8.267, 8.553, 17.004]]}, "run_times": ["melt and quench of 2 cells with the learned potential PET-MAD, 64 runs (170 atoms): 2,412 to 5,219 s each on 4 vCPUs (AMD EPYC, Intel Xeon).", "r²SCAN relaxation, 128 runs (170 atoms): 120 to 754 s each on 16 vCPUs (AMD EPYC, Intel Xeon).", "HSE06 single point, 4 runs (170 atoms): 473 to 785 s each on 16 vCPUs (AMD EPYC, Intel Xeon)."]}